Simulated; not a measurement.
{"formula": "K4UTa3O12", "space_group": "Im-3m", "property": "magnetic ordering temperature, exchange couplings and magnons", "method": {"name": "r²SCAN+U (U = 1 eV on uranium) fit to collinear orders' energies, with a classical Monte Carlo", "program": "The DFT code and UppASD 6.0.2", "known_error": "Our tests had too few crystals with such spins to give its error."}, "notes": ["These values belong to the calculated collinear order, which may well not be the real one, and another order would have others.", "The couplings are from the energies of collinear orders, with the relaxed crystal held. 4 runs were made, in cells of up to 40 atoms. The k-meshes have 18 to 27 points.", "The Curie–Weiss temperature is much rougher than an ordering temperature, and can have the wrong sign where couplings compete.", "With the same couplings, quantum spins S would have mean-field and Curie–Weiss temperatures (S + 1)/S times as large as these classical ones.", "With a U the couplings and magnons may still be too strong. Classical spins order too low, which can hide that in the temperature.", "The remaining notes are on the crystal's structure and ground state.", "The ground state's moments on uranium are the spins alone, without the orbital moments that spin–orbit coupling brings. The real moments on uranium, and their order, may be quite different, or they may vanish.", "In our tests on UO₂, CeO₂ and CeF₃, the gap in r²SCAN+U was about 1 to 3 eV too narrow (against the measured gaps in Chen and Kaltsoyannis, J. Phys. Chem. C 126, 11426, 2022; Lukens et al., Chemical Science, 2023; and Itoh et al., Journal of Luminescence, 2009).", "With spin–orbit coupling a gap in r²SCAN+U is usually too narrow, so it needn't be nearer the real one than the gap without.", "r²SCAN+U can choose the wrong magnetic order, or give one to a crystal that really has none."], "caution": "Some of these results are doubtful; see the notes after them.", "values": {"neel_temperature_K": null}, "structure": {"cell": {"a": 8.146}, "sites": [["K", "8c", 0.25, 0.25, 0.25], ["U", "2a", 0, 0, 0], ["Ta", "6b", 0, 0.5, 0.5], ["O", "12d", 0.25, 0, 0.5], ["O", "12e", 0.2605, 0, 0]], "relaxed_in": "r²SCAN+U (U = 1 eV on uranium)", "starting_structure": "a calculated one from the Alexandria database"}, "ground_state": {"method": "r²SCAN+U", "program": "dft", "energy_above_hull_meV_per_atom": 29, "magnetic_order": "antiferromagnetic"}, "notes_on_the_results": {"notes": ["Because of the f moments of U, none of the figures below is given as a value.", "They are fitted to E = −Σ J e·e over pairs of unit vectors, so a positive J favours parallel spins. There are 2 couplings, out to 8.1 Å, which take in those of longer bonds. They have as many terms as there are energies, so nothing tests the fit. The spins are U 1.0 μB, by the orders' net moments. Spin–orbit coupling is left out, and the functional describes the f moments of U badly, so what follows may be far from the truth.", "The chief couplings in meV, each with the first atom's number of such neighbours and how their spins lie: U–U 0.00 (8 at 7.05 Å, half opposed), −0.22 (6 at 8.15 Å, 67% opposed).", "All of one atom's couplings add up to: U +0.45 meV. In such a sum each counts as positive where it favours this order. In the model, parallel spins lie 0.92 meV per spin above this order, with the structure held.", "Cooled in UppASD, the model ends in a spiral or canted state, 0.45 meV per spin below this order. That gain is 66.7% of the cooled state's energy. In that state the U–U pairs at 7.05 Å that are opposed in this order have a mean cosine of 0.00, and the U–U pairs at 8.15 Å that are parallel in this order have a mean cosine of −1.00.", "In a classical Monte Carlo (UppASD) the cooled state orders at 3.8 K, against 5.2 K in mean field. That state isn't the collinear order that was calculated. The order's stiffness depends on distant couplings, which stand in for all longer ones, so the Monte Carlo's figure is rough. The Curie–Weiss temperature is −5.4 K for these classical spins.", "The remaining notes are on the crystal's structure and ground state.", "The spins lie 7.1 Å or more apart and hardly couple, so they would be paramagnetic at all but the lowest temperatures.", "The ground state's band edges weren't searched for again with spin–orbit coupling, so its gap with that may be too wide."]}, "run_times": {"this_property": ["r²SCAN+U single point, 2 runs (40 atoms, 18 k-points, spin-polarised): 33 to 35 s each on 16 vCPUs (Intel Xeon).", "r²SCAN+U single point, 2 runs (40 atoms, 3×3×3 k-mesh, spin-polarised): 64 to 91 s each on 4 vCPUs (Intel Xeon).", "UppASD, classical Heisenberg Monte Carlo temperature scan with the model's ground state (2 spins and 14 couplings per cell, supercells of some thousands of spins): 36 s on 16 vCPUs (AMD EPYC).", "Together these used 38 vCPU-minutes."]}}